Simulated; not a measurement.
{"formula": "Tl6UO12", "space_group": "R-3", "property": "effective masses", "method": {"name": "r²SCAN without spin–orbit coupling or phonons, as the bare bands' conductivity masses, averaged over each edge's carriers at 300 K", "program": "The DFT code and BoltzTraP2 26.3.1", "known_error": "We have no test on f bands, whose masses depend strongly on the functional."}, "notes": ["A carrier's mass is the harmonic mean over directions.", "The distance to the next band is the least at one k-point, among the states within 0.1 eV of the edge.", "In reality an actinide's 5f bands are much changed by spin–orbit coupling and by correlation, which are left out, so the figures for any edge that is made of them are only a rough guide.", "Coordinates of k are in the reciprocal axes of the conventional cell.", "The remaining notes are on the crystal's structure and ground state.", "Where empty 5f levels set the gap, that in r²SCAN can be far narrower than a hybrid functional's, and we haven't tested it against measurement.", "With spin–orbit coupling a gap in r²SCAN is usually too narrow, so it needn't be nearer the real one than the gap without."], "caution": "Some of these results are doubtful; see the notes after them.", "structure": {"cell": {"a": 9.966, "c": 9.427}, "sites": [["Tl", "18f", 0.0344, 0.2512, 0.6448], ["U", "3a", 0, 0, 0], ["O", "18f", 0.0193, 0.1838, 0.8792], ["O", "18f", 0.0177, 0.2189, 0.3951]], "relaxed_in": "r²SCAN", "starting_structure": "a calculated one from the Alexandria database"}, "values": {"electron_mass_mₑ": 0.34, "electron_masses_by_direction_mₑ": {"in the ab plane": 0.38, "along c": 0.28}, "electron_density_of_states_mass_mₑ": 0.33, "effective_density_of_conduction_states_at_300_K_per_cm3": 4.8e+18, "conduction_bottom_at": "Γ", "distance_to_the_next_conduction_band_eV": 1.56, "hole_mass_mₑ": 2.4, "hole_masses_by_direction_mₑ": {"in the ab plane": 2.3, "along c": 2.6}, "hole_density_of_states_mass_mₑ": 5.0, "effective_density_of_valence_states_at_300_K_per_cm3": 2.8e+20, "valence_top_at": "zone-boundary point k = (0.5, 0, 0.5)", "distance_to_the_next_valence_band_eV": 0.04}, "ground_state": {"method": "r²SCAN", "program": "dft", "energy_above_hull_meV_per_atom": 5, "magnetic_order": "none"}, "notes_on_the_results": {"notes": ["The gap of these bands, 0.62 eV, is well under HSE06's with spin–orbit coupling, 1.30, so a light band's mass is probably too light."]}, "run_times": {"this_property": ["r²SCAN single point with band energies, 6 runs (19 atoms, 100 k-points): from 6 s (bands at 46 k-points) to 39 s (bands at 291 k-points) on 16 vCPUs (Intel Xeon), summing to 2.5 min.", "BoltzTraP2, band interpolation and Boltzmann transport (19 atoms, 7 bands, 582 irreducible k-points): 29 s on 4 vCPUs (Intel Xeon).", "Together these used 42 vCPU-minutes."]}}